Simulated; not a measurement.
{"formula": "FeTi4(PO4)6", "space_group": "P-1", "property": "a calculation that gave no result", "of": {"calculation": "the vibrations' shifts with pressure"}, "method": {"name": "the vibrations' shifts with pressure, for the crystal as relaxed in r²SCAN+U (U = 2.5 eV on Fe and 1.4 eV on Ti)", "program": "dft"}, "notes": ["The remaining notes are on the crystal's structure and ground state.", "The crystal's structure is within 0.1 Å of space group R-3.", "In our tests on oxides, the gap in r²SCAN with a U missed measured ones by 0.5 eV on average, and was about as often too wide as too narrow.", "r²SCAN+U can choose the wrong magnetic order, or give one to a crystal that really has none.", "With a U, an order of the d orbitals can distort a crystal far more than it really does."], "caution": "The crystal's structure or ground state is in some doubt; see the notes after the results.", "structure": {"cell": {"a": 8.478, "b": 8.512, "c": 8.514, "alpha": 60.6, "beta": 60.71, "gamma": 60.7}, "sites": [["Fe", "1a", 0, 0, 0], ["Ti", "2i", 0.1448, 0.146, 0.1466], ["Ti", "2i", 0.3673, 0.3676, 0.3679], ["P", "2i", 0.0315, 0.7528, 0.4555], ["P", "2i", 0.2469, 0.5437, 0.9687], ["P", "2i", 0.4547, 0.0302, 0.7532], ["O", "2i", 0.0109, 0.1837, 0.3823], ["O", "2i", 0.0508, 0.9202, 0.2642], ["O", "2i", 0.0824, 0.7373, 0.9459], ["O", "2i", 0.1325, 0.301, 0.506], ["O", "2i", 0.1821, 0.383, 0.0091], ["O", "2i", 0.2219, 0.591, 0.4419], ["O", "2i", 0.2604, 0.0499, 0.9186], ["O", "2i", 0.2994, 0.5036, 0.1338], ["O", "2i", 0.3844, 0.0118, 0.1806], ["O", "2i", 0.4104, 0.5562, 0.7797], ["O", "2i", 0.4422, 0.2204, 0.5913], ["O", "2i", 0.4948, 0.867, 0.6986]], "relaxed_in": "r²SCAN+U (U = 2.5 eV on Fe and 1.4 eV on Ti)", "starting_structure": "a calculated one from the Materials Project"}, "ground_state": {"method": "r²SCAN+U", "program": "dft", "energy_above_hull_meV_per_atom": 0, "magnetic_order": "ferromagnetic", "kind_of_order_is_decided_in_this_method": false}, "notes_on_the_results": {"notes": ["It was stopped before it finished.", "The remaining notes are on the crystal's structure and ground state.", "The crystal's relaxation began in space group R-3 with 35 atoms in the primitive cell, and didn't keep that symmetry.", "The magnetic order is undecided, since the lowest states are too close to rank with confidence. The spins lie 8.5 Å or more apart and hardly couple, so they would be paramagnetic at all but the lowest temperatures."]}, "run_times": {"this_calculation": ["r²SCAN+U relaxation in a fixed cell, 9 runs (35 atoms, 108 k-points, spin-polarised): from 58 s (1 step) to 7.0 min (6 steps) on 16 vCPUs (AMD EPYC), summing to 43 min.", "r²SCAN+U finite-difference Γ-point phonons with their ground state, unfinished (35 atoms, 60 k-points, spin-polarised): 7.0 h on 16 vCPUs (Intel Xeon).", "Together these used 123 vCPU-hours."]}}